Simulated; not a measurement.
{"formula": "Y6CuS5", "space_group": "C2/m", "property": "optical response and colour of a metal", "method": {"name": "r²SCAN", "program": "dft", "known_error": "In our tests on 21 metals, its reflectance near 633 nm missed the measured one by 4 percentage points in the median, but by 19 to 28 in copper, TiN and AuAl₂, and in an earlier test by 38 in VN."}, "notes": ["The spectrum is that of independent particles, without local fields or spin–orbit coupling. The free electrons' damping isn't calculated, but taken as 0.1 eV. The transitions between bands are smeared by 0.1 eV, and their lifetimes, which would smooth peaks and dips, are left out.", "A reflectance is a flat surface's at normal incidence, and the colour is that of its mirror reflection in daylight. They and ε are means over polarisations. The film is free-standing and has that mean ε, and the sunlight is AM1.5G. The sphere is far smaller than the wavelength, and a value for a range is a mean over photon energy.", "The lowest plasmon is taken as the first energy at which ε₁ rises through zero with an ε₂ under 2, or under 5 if that zero is sharp. The strongest peak of energy loss can lie far higher. Over 8 eV ε₁ often grazes zero, so the plasmon can be many eV wide, and another zero could have counted. Its energy hasn't been tested against measurement."], "structure": {"cell": {"a": 6.817, "b": 11.814, "c": 6.809, "beta": 109.49}, "sites": [["Y", "4i", 0.2463, 0, 0.7529], ["Y", "8j", 0.2457, 0.1646, 0.2456], ["Cu", "2a", 0, 0, 0], ["S", "2d", 0, 0.5, 0.5], ["S", "4g", 0, 0.3344, 0], ["S", "4h", 0, 0.1707, 0.5]], "relaxed_in": "r²SCAN", "starting_structure": "a calculated one from the Alexandria database"}, "values": {"unscreened_plasma_energy_of_free_electrons_eV": 2.56, "least_unscreened_plasma_energy_over_polarisations_eV": 2.26, "polarisation_of_plasmon_and_onset": "in the direction in which the crystal conducts best", "lowest_plasmon_eV": 17.28, "interband_onset_eV": null, "reflectance_percent": {"450 nm": 31, "550 nm": 52, "633 nm": 57, "650 nm": 58}, "permittivity_at_633_nm": {"ε1": -5.7, "ε2": 9.5}, "interband_ε2": {"0.5 eV": 34, "0.75 eV": 35, "1 eV": 33, "1.25 eV": 29, "1.5 eV": 19, "2 eV": 9.0, "3 eV": 3.3, "5 eV": 4.4}, "plasmonic_quality_−ε1/ε2_at_633_nm": 0.61, "colour_CIELAB": {"L*": 77, "a*": -1, "b*": 23, "C*": 23}, "sunlight_absorbed_by_an_opaque_piece_percent": 46, "daylight_through_a_10_nm_film_percent": 52, "width_of_hyperbolic_range_eV": 0.0, "absorption_of_a_small_sphere_in_water_um2_per_um3": {"400 to 700 nm": 38, "700 to 1350 nm": 6.5}, "mean_interband_ε2_from_800_to_2500_nm": 31}, "ground_state": {"method": "r²SCAN", "program": "dft", "energy_above_hull_meV_per_atom": 0, "magnetic_order": "none"}, "notes_on_the_results": {"notes": ["The free electrons' plasma energy is 2.56 eV (2.8 at 49° from c, 2.6 at 30° from a and 2.3 along b). The plasmon is given for light polarised in the direction in which the crystal conducts best. That polarisation's ε₁ first rises through zero at 0.45 eV, but with an ε₂ of 35 that is too damped to count as a plasmon. The lowest zero that is sharp, or has little loss, is the plasmon at 17.28 eV.", "Up to 8 eV, the mean ε₂ of the transitions between bands has a local peak of 7.3 at 6.8 eV. For light polarised in the direction in which the crystal conducts best, the ε₂ of the transitions between bands is already over 1 at 0.3 eV, the lowest energy that is looked at, so no onset is given. A clear window, in which it stays under 1 just above the plasmon, is looked for only where the plasmon lies under 5 eV.", "At 633 nm, depending on the polarisation, the reflectance runs from 56 to 60%, a contrast of 4 points.", "Between 0.5 and 5 eV, a small sphere of it in water absorbs with its most prominent peak at 2.64 eV, where its cross-section for each volume is 49 μm² per μm³ and ε is −1.8 + 4.4i for the polarisation that absorbs most. The sphere's plasmon needs ε₁ near −3.5 and a small ε₂.", "From 7.67 eV to 8 eV, the highest that is looked at, ε₁ is negative for one polarisation and positive for another, and that is the widest of several such stretches. But to count as hyperbolic it has to be larger in size than ε₂ in both, and no such range is 0.05 eV wide. Within that stretch it comes nearest at 7.80 eV, where ε is −0.18 + 6.0i at 19° from a and 0.38 + 5.8i at 38° from c."]}, "run_times": {"this_property": ["r²SCAN single point with independent-particle optics (12 atoms, 294 k-points, 163 bands, k·p interpolation between the k-points): 56 s on 16 vCPUs (AMD EPYC)."]}}